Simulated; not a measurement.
{"material": "amorphous SiO₂/largely crystalline HfO₂ with an oxide layer of Te, at 10.9×10¹⁴ cations/cm²", "family": "thinner and thicker dipole layers between amorphous silica and largely crystalline hafnia", "design": {"dopant": "Te", "codopant": null, "share": 50, "cations": 12}, "added_cations_1e14_per_cm2": {"Te": 10.88}, "method": "Learned potentials made this structure. NEP89 quenched the two films, and PET-MAD relaxed them, and then, with every mass set to 25 u, melted the middle of the stack at 5000 K, held it at 3200 K for 4.5 ps, cooled it to 1400 K in 9 ps and then to 100 K, and relaxed it. r²SCAN at 500 eV (PAW, Γ point, dipole correction) then relaxed it for up to 12 steps, towards 0.12 eV/Å. Atoms tagged 0 stayed where the potentials put them, and those tagged 2 moved as one body. The undoped stacks' and crystalline oxides' values were calculated beforehand in the DFT code, with the same PAW files. A threshold shift is the vacuum step of a blank, which is the same stack with a layer of HfO₂, less this stack's. The blank's layer has as many cations as this one. What HSE06 adds to the blank is taken from a blank with eight. No cell was tested for whether bonds still join the silica to the hafnia.", "check_against_measurements": "At this dose the method failed its check. With La, Al and Y, mean shifts from the blank were 0.37 V off, where predicting no shift gives 0.29, though the three came out in the measured order. From the stack with no layer, which wasn't the check's zero, they were 0.20 V off. The measured values were interpolated or scaled from other doses, and the other elements and quantities are unchecked at this one. No measured shift was compared for Te.", "limits": "There is no silicon channel, gate metal or fixed charge, and the layer was put at the interface by hand. The potentials have no explicit long-range electrostatics. PET-MAD's energies favour large dipoles more than r²SCAN's do, so it probably exaggerates differences between layers. The slab's free faces can set its gap. The melt's height is fixed by an assumed volume for each oxide, which the added thickness mostly repeats.", "note": "This is one small glass. Its step scatters from glass to glass by 0.6 to 1.2 V, depending on the layer, so only the mean of many is a prediction. A state's shares are as the DFT code divides it among the atoms, and another division would give other shares.", "zero_of_the_shifts": "The blank only adds HfO₂ to HfO₂, which should shift nothing, yet its vacuum step lies 0.41 ± 0.05 V from that of the stack with no layer, for an unknown cause. So the zero of these shifts is unsure by about that much, and those from the blank were mostly more negative than the measured ones.", "threshold_shift_of_all_cells_V": {"mean": -0.941, "standard_error": 0.08, "cells": 128, "mean_from_the_stack_with_no_layer": -0.531}, "r2SCAN": {"vacuum_step_hafnia_less_silica_eV": 0.21, "slab_gap_eV": 2.247, "highest_filled_state_shares": {"Si": 0.0, "O": 0.95, "Hf": 0.05, "Te": 0.0}, "lowest_empty_state_shares": {"Si": 0.03, "O": 0.43, "Hf": 0.0, "Te": 0.54}, "threshold_shift_V": -0.915, "largest_force_left_eV_per_angstrom": 0.539, "dopants": {"Te": {"effective_coordination_number": 3.31, "oxygen_bond_angstrom": 1.926, "share_of_its_oxygens_on_Si": 0.31, "share_of_its_oxygens_on_Hf": 0.31}}, "Si_O_Si_bridges": 44, "oxygens_on_one_Si": 9, "O_O_bonds": 0}, "structure_from_the_learned_potentials": {"cell_angstrom": [10.5, 10.5, 32.0], "elements": "Si Si O O Si O Si O O O O O Si O O O Si O O O O Si O O Si O O O O O Si O O O O O O Si O O Si O O O Si O O O O O O Si O Si O O O Si O Si Si O Si Si Si Si Si O Si O Si O O O O Hf O Hf O O Hf O O Hf Hf Hf O Hf Hf O Hf O O O O O O O O Hf Hf O O O Hf Hf O Hf O O O O O Hf O O Hf Hf O O O Hf O O O O O Hf O O O Hf Hf O O O O Hf Hf Hf O O O O O O Te O Te O O O O Te O O Te Te O Te O Te Te Te O O O O O O O Te O O O Te Te O O O", "tags": "111011001010100101001111001110011000111011100111001000000111101000000110222122221111121121111222212122212212221121122211112111211122212211212121111111111111111111111111111111111111", "positions_angstrom": [[1.048, 1.995, 14.44], [9.519, 3.969, 11.498], [9.668, 7.706, 10.05], [8.092, 8.083, 7.867], [0.145, 2.608, 9.218], [1.219, 7.516, 11.792], [3.524, 4.917, 7.892], [3.116, 3.634, 6.948], [2.961, 9.147, 10.71], [4.098, 6.416, 5.401], [4.166, 3.652, 11.531], [0.769, 2.7, 5.972], [2.803, 7.765, 11.536], [2.774, 8.664, 6.371], [2.64, 6.227, 7.534], [7.478, 1.268, 9.9], [5.498, 5.743, 6.033], [0.023, 3.902, 10.226], [1.29, 6.825, 5.445], [4.812, 10.078, 5.965], [5.246, 10.318, 10.5], [4.545, 5.247, 11.291], [10.07, 5.005, 12.583], [3.164, 1.404, 10.425], [6.309, 0.128, 6.159], [5.06, 5.32, 7.54], [6.537, 8.122, 13.286], [9.144, 7.883, 12.552], [3.342, 4.194, 9.344], [6.863, 2.955, 7.602], [2.055, 2.389, 6.928], [5.21, 2.291, 9.309], [3.477, 6.432, 10.899], [10.346, 6.828, 7.786], [1.585, 2.335, 8.486], [8.13, 5.674, 8.88], [0.095, 9.836, 11.514], [6.688, 0.336, 10.98], [6.495, 1.317, 12.295], [6.619, 6.899, 5.977], [10.227, 0.917, 11.871], [10.412, 1.364, 10.239], [7.206, 6.974, 10.995], [3.594, 10.123, 8.4], [2.75, 7.057, 6.14], [8.003, 4.412, 11.135], [5.704, 5.163, 10.146], [7.541, 9.525, 11.303], [6.418, 1.572, 5.4], [9.166, 7.465, 5.545], [9.024, 0.335, 13.095], [3.431, 10.082, 6.794], [10.021, 4.987, 6.034], [7.791, 7.989, 6.26], [2.642, 0.963, 6.43], [6.151, 4.342, 5.426], [6.517, 0.387, 7.744], [7.621, 8.097, 12.05], [2.651, 2.31, 14.658], [3.702, 10.404, 9.988], [3.924, 2.84, 10.118], [9.66, 3.036, 7.955], [7.257, 5.536, 10.26], [9.029, 7.041, 8.706], [10.364, 6.546, 6.175], [6.956, 3.012, 5.969], [6.589, 1.735, 8.63], [8.534, 3.008, 5.573], [9.867, 3.431, 6.38], [0.558, 7.233, 19.012], [10.304, 8.268, 11.446], [7.341, 9.453, 5.706], [6.054, 7.389, 26.594], [8.446, 9.138, 24.587], [3.246, 0.388, 26.542], [5.53, 3.705, 21.158], [5.725, 2.139, 24.783], [9.863, 0.385, 25.072], [6.053, 0.39, 26.594], [3.197, 9.14, 24.585], [0.459, 7.519, 21.21], [4.288, 3.834, 22.925], [1.814, 4.068, 22.261], [2.84, 2.21, 22.414], [0.125, 3.676, 20.976], [7.198, 9.138, 26.172], [1.845, 7.362, 22.698], [8.155, 2.124, 22.459], [4.612, 7.389, 25.068], [4.753, 5.636, 21.162], [2.959, 9.158, 22.482], [4.246, 2.082, 20.967], [2.16, 4.961, 15.783], [5.725, 5.638, 24.782], [3.196, 2.14, 24.585], [0.804, 0.386, 26.598], [3.196, 5.642, 24.585], [8.849, 3.885, 19.626], [8.494, 3.89, 26.546], [8.406, 5.688, 22.445], [1.95, 5.636, 26.172], [6.054, 3.89, 26.596], [0.474, 9.138, 24.784], [6.771, 0.443, 14.8], [7.199, 5.638, 26.173], [1.949, 2.137, 26.172], [10.035, 5.686, 21.19], [7.198, 2.138, 26.173], [0.804, 3.887, 26.6], [3.245, 3.889, 26.54], [7.12, 7.334, 22.692], [4.374, 7.431, 22.938], [8.446, 2.14, 24.588], [5.685, 7.489, 21.227], [6.699, 9.453, 17.297], [3.246, 7.389, 26.544], [9.862, 7.386, 25.073], [4.613, 3.89, 25.068], [4.325, 0.387, 22.946], [9.57, 3.8, 22.874], [10.409, 6.603, 16.391], [3.128, 5.676, 22.445], [0.474, 5.637, 24.786], [1.476, 2.054, 20.828], [2.231, 6.211, 20.567], [9.637, 7.47, 22.926], [0.473, 2.137, 24.787], [5.617, 0.344, 21.344], [7.086, 4.046, 22.417], [1.807, 0.426, 22.741], [0.806, 7.387, 26.597], [1.951, 9.136, 26.171], [9.862, 3.886, 25.073], [5.199, 5.733, 12.707], [8.495, 7.389, 26.547], [8.495, 0.387, 26.545], [5.527, 7.635, 19.087], [8.248, 9.14, 22.473], [4.613, 0.39, 25.069], [0.392, 0.344, 21.252], [5.724, 9.14, 24.782], [9.631, 0.328, 22.933], [8.446, 5.641, 24.587], [7.424, 6.159, 20.547], [2.23, 4.744, 13.271], [4.355, 9.112, 21.042], [4.837, 0.242, 14.791], [0.815, 4.315, 19.073], [0.304, 8.1, 17.346], [6.751, 2.018, 20.971], [8.724, 0.888, 17.029], [0.153, 0.327, 18.72], [4.811, 8.876, 15.166], [0.126, 1.759, 17.499], [0.177, 3.384, 14.666], [1.639, 9.217, 20.891], [7.689, 5.147, 18.941], [8.166, 10.185, 18.39], [5.437, 0.234, 19.21], [4.994, 9.211, 18.208], [4.501, 0.696, 16.524], [7.823, 1.656, 13.651], [3.901, 2.506, 18.137], [0.646, 5.24, 14.217], [6.131, 4.121, 19.184], [0.919, 1.353, 12.966], [2.157, 1.978, 17.653], [6.89, 9.211, 20.944], [3.589, 8.029, 12.984], [9.501, 1.916, 20.981], [7.089, 0.366, 22.825], [3.492, 4.036, 14.818], [4.318, 3.554, 16.569], [9.61, 9.129, 20.921], [0.554, 1.03, 15.678], [2.178, 5.527, 18.807], [5.009, 7.232, 13.996], [8.973, 8.557, 17.743], [9.277, 2.46, 12.111], [3.469, 4.067, 19.203]]}, "structure_after_r2SCAN": {"cell_angstrom": [10.5, 10.5, 32.0], "elements": "Si Si O O Si O Si O O O O O Si O O O Si O O O O Si O O Si O O O O O Si O O O O O O Si O O Si O O O Si O O O O O O Si O Si O O O Si O Si Si O Si Si Si Si Si O Si O Si O O O O Hf O Hf O O Hf O O Hf Hf Hf O Hf Hf O Hf O O O O O O O O Hf Hf O O O Hf Hf O Hf O O O O O Hf O O Hf Hf O O O Hf O O O O O Hf O O O Hf Hf O O O O Hf Hf Hf O O O O O O Te O Te O O O O Te O O Te Te O Te O Te Te Te O O O O O O O Te O O O Te Te O O O", "tags": "111011001010100101001111001110011000111011100111001000000111101000000110222122221111121121111222212122212212221121122211112111211122212211212121111111111111111111111111111111111111", "positions_angstrom": [[1.354, 1.84, 14.218], [9.63, 3.993, 11.567], [9.683, 7.65, 10.05], [8.092, 8.083, 7.867], [0.148, 2.623, 9.218], [1.259, 7.509, 11.764], [3.524, 4.917, 7.892], [3.116, 3.634, 6.948], [2.992, 9.138, 10.697], [4.098, 6.416, 5.401], [4.175, 3.66, 11.52], [0.769, 2.7, 5.972], [2.843, 7.751, 11.527], [2.774, 8.664, 6.371], [2.64, 6.227, 7.534], [7.48, 1.263, 9.891], [5.498, 5.743, 6.033], [0.084, 3.9, 10.245], [1.29, 6.825, 5.445], [4.812, 10.078, 5.965], [5.251, 10.366, 10.53], [4.589, 5.247, 11.26], [10.212, 4.983, 12.681], [3.162, 1.408, 10.41], [6.309, 0.128, 6.159], [5.06, 5.32, 7.54], [6.573, 8.016, 13.317], [9.166, 7.868, 12.538], [3.351, 4.196, 9.34], [6.863, 2.955, 7.602], [2.055, 2.389, 6.928], [5.204, 2.291, 9.292], [3.53, 6.435, 10.852], [10.346, 6.828, 7.786], [1.585, 2.335, 8.486], [8.13, 5.674, 8.88], [0.077, 9.795, 11.382], [6.704, 0.359, 11.008], [6.599, 1.373, 12.303], [6.619, 6.899, 5.977], [10.286, 0.877, 11.793], [10.376, 1.349, 10.172], [7.212, 6.999, 10.966], [3.594, 10.123, 8.4], [2.75, 7.057, 6.14], [8.122, 4.488, 11.204], [5.774, 5.106, 10.147], [7.511, 9.528, 11.364], [6.418, 1.572, 5.4], [9.166, 7.465, 5.545], [9.14, 0.32, 13.049], [3.431, 10.082, 6.794], [10.021, 4.987, 6.034], [7.791, 7.989, 6.26], [2.642, 0.963, 6.43], [6.151, 4.342, 5.426], [6.517, 0.387, 7.744], [7.63, 8.08, 12.072], [2.952, 2.237, 14.232], [3.712, 10.406, 9.993], [3.927, 2.838, 10.118], [9.66, 3.036, 7.955], [7.312, 5.534, 10.291], [9.029, 7.041, 8.706], [10.364, 6.546, 6.175], [6.956, 3.012, 5.969], [6.589, 1.735, 8.63], [8.534, 3.008, 5.573], [9.867, 3.431, 6.38], [1.282, 7.262, 18.506], [10.33, 8.227, 11.431], [7.341, 9.453, 5.706], [6.91, 7.395, 26.182], [9.302, 9.144, 24.175], [4.102, 0.394, 26.13], [6.386, 3.708, 20.789], [6.581, 2.144, 24.371], [10.719, 0.39, 24.66], [6.909, 0.395, 26.182], [4.053, 9.145, 24.173], [1.289, 7.53, 20.79], [5.121, 3.828, 22.519], [2.661, 4.08, 21.826], [3.684, 2.217, 22.002], [0.977, 3.695, 20.55], [8.054, 9.144, 25.76], [2.691, 7.382, 22.273], [9.032, 2.141, 22.063], [5.468, 7.394, 24.656], [5.561, 5.615, 20.788], [3.797, 9.174, 22.038], [5.104, 2.086, 20.577], [2.34, 4.501, 15.813], [6.581, 5.644, 24.37], [4.052, 2.145, 24.173], [1.66, 0.391, 26.186], [4.052, 5.647, 24.173], [9.611, 3.894, 19.296], [9.35, 3.895, 26.134], [9.283, 5.681, 22.063], [2.806, 5.641, 25.76], [6.909, 3.895, 26.184], [1.33, 9.143, 24.372], [6.925, 0.328, 14.708], [8.055, 5.643, 25.761], [2.805, 2.142, 25.76], [10.885, 5.702, 20.778], [8.054, 2.143, 25.761], [1.66, 3.892, 26.188], [4.101, 3.894, 26.128], [7.99, 7.294, 22.346], [5.217, 7.505, 22.486], [9.302, 2.145, 24.176], [6.571, 7.422, 20.89], [7.21, 9.165, 16.943], [4.102, 7.394, 26.132], [10.718, 7.392, 24.661], [5.469, 3.895, 24.656], [5.186, 0.319, 22.502], [10.438, 3.813, 22.456], [11.975, 7.153, 15.672], [3.938, 5.686, 22.032], [1.33, 5.642, 24.374], [2.347, 2.065, 20.374], [3.045, 6.255, 20.107], [10.502, 7.472, 22.518], [1.329, 2.142, 24.375], [6.526, 0.377, 20.96], [7.941, 4.059, 22.036], [2.661, 0.426, 22.289], [1.662, 7.392, 26.185], [2.806, 9.141, 25.759], [10.718, 3.892, 24.661], [5.268, 5.739, 12.649], [9.351, 7.394, 26.135], [9.351, 0.393, 26.133], [6.398, 7.48, 18.778], [9.11, 9.134, 22.095], [5.469, 0.396, 24.657], [1.216, 0.349, 20.806], [6.58, 9.145, 24.37], [10.487, 0.338, 22.507], [9.302, 5.646, 24.175], [8.268, 6.146, 20.178], [2.336, 4.99, 13.341], [5.167, 9.121, 20.423], [5.0, 0.119, 14.721], [1.546, 4.415, 18.652], [1.28, 8.412, 16.985], [7.619, 2.041, 20.588], [9.172, 0.852, 16.783], [0.795, 0.292, 18.429], [4.893, 8.78, 15.155], [0.586, 1.701, 17.246], [0.416, 3.151, 14.504], [2.482, 9.218, 20.441], [8.488, 5.146, 18.57], [8.716, 9.856, 17.894], [6.491, 0.2, 18.821], [5.601, 9.101, 18.251], [4.751, 0.549, 16.459], [7.952, 1.611, 13.661], [4.333, 2.38, 17.863], [0.775, 5.076, 14.377], [6.928, 4.166, 18.805], [1.089, 1.232, 12.754], [2.582, 2.036, 17.321], [7.69, 9.166, 20.645], [3.674, 8.026, 12.933], [10.366, 1.946, 20.571], [7.963, 0.389, 22.428], [3.721, 3.942, 14.672], [4.793, 3.29, 16.194], [10.441, 9.112, 20.527], [1.05, 0.86, 15.49], [2.932, 5.578, 18.35], [5.004, 7.169, 13.999], [9.83, 8.545, 16.892], [9.376, 2.459, 12.114], [4.154, 4.068, 18.761]]}, "run_times": ["melt and quench of 2 cells with the learned potential PET-MAD, 64 runs (180 atoms): 2,871 to 10,060 s each on 4 vCPUs (AMD EPYC, Intel Xeon).", "r²SCAN relaxation, 128 runs (180 atoms): 181 to 1,734 s each on 16 vCPUs (AMD EPYC, Intel Xeon).", "HSE06 single point, 4 runs (180 atoms): 1,315 to 2,470 s each on 16 vCPUs (Intel Xeon)."]}